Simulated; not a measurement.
{"formula": "Ba2(ClO2)4·7H2O", "space_group": "C2/c", "property": "spin–orbit splittings at the band edges", "method": {"name": "r²SCAN with spin–orbit coupling", "program": "dft", "known_error": "In our tests on 11 semiconductors with no atom heavier than tellurium, r²SCAN's split-off energies were typically 5% under the measured ones (in Carrier and Wei, arXiv:cond-mat/0403409), while its gaps are usually too narrow, and its spin splittings have had only one test against measurement (Sakano et al., arXiv:1205.3005)."}, "notes": ["The bands, and so the gap, were made self-consistent with spin–orbit coupling, with no atom moved.", "The crystal has an inversion, which with time reversal keeps every level twofold, so no band's spins are split.", "Coordinates of k are in the reciprocal axes of the conventional cell.", "The remaining notes are on the crystal's structure and ground state.", "The gap in r²SCAN+rVV10 is typically 20 to 30% too narrow, by our tests."], "values": {"r²SCAN_gap_without_the_coupling_eV": 3.11, "r²SCAN_gap_with_the_coupling_eV": 3.11, "valence_top_at": "zone-boundary point k = (1, 0, 0)", "conduction_bottom_at": "zone-boundary point k = (1, 0, 0)", "valence_spin_splitting_meV": 0, "valence_spin_splitting_coefficient_α_eV_Å": 0, "conduction_spin_splitting_meV": 0, "conduction_spin_splitting_coefficient_α_eV_Å": 0}, "structure": {"cell": {"a": 18.046, "b": 13.488, "c": 6.623, "beta": 108.7}, "sites": [["Ba", "8f", 0.2424, 0.1262, 0.242], ["H", "8f", 0.0199, 0.3481, 0.6618], ["H", "8f", 0.0286, 0.0721, 0.8713], ["H", "8f", 0.0351, 0.3006, 0.3582], ["H", "8f", 0.0529, 0.1728, 0.1561], ["H", "8f", 0.0591, 0.0591, 0.1841], ["H", "8f", 0.1107, 0.2939, 0.9429], ["H", "8f", 0.1707, 0.3532, 0.1277], ["Cl", "8f", 0.0935, 0.4689, 0.3529], ["Cl", "8f", 0.1373, 0.1294, 0.6499], ["O", "4e", 0, 0.2565, 0.25], ["O", "4e", 0, 0.6954, 0.25], ["O", "4e", 0, 0.9704, 0.25], ["O", "8f", 0.079, 0.1146, 0.1192], ["O", "8f", 0.0856, 0.3914, 0.5241], ["O", "8f", 0.1663, 0.301, 0.0205], ["O", "8f", 0.1757, 0.4516, 0.3244], ["O", "8f", 0.1892, 0.0587, 0.8285], ["O", "8f", 0.1903, 0.1987, 0.5638]], "relaxed_in": "r²SCAN+rVV10", "starting_structure": "a measured one from the Crystallography Open Database"}, "ground_state": {"method": "r²SCAN+rVV10", "program": "dft", "energy_above_hull_meV_per_atom": 135, "magnetic_order": "none"}, "notes_on_the_results": {"notes": ["Without the coupling, neither edge is a threefold level that lies clear of the other bands, so no split-off energy is given."]}, "run_times": {"this_property": ["r²SCAN single point, 2 runs (70 atoms): 10 s (12 k-points) and 30 s (60 k-points) on 16 vCPUs (Intel Xeon).", "r²SCAN single point with band energies, 2 runs (70 atoms, 12 k-points): 30 s (bands at 21 k-points) and 34 s (bands at 58 k-points) on 16 vCPUs (Intel Xeon).", "r²SCAN+SOC single point with band energies (70 atoms, 12 k-points, with a search for the band edges over many further k-points): 76 s on 16 vCPUs (Intel Xeon).", "Together these used 48 vCPU-minutes."]}}